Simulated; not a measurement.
{"formula": "Bi4Si3O12", "space_group": "I-43d", "property": "thermal expansion", "method": {"name": "the quasi-harmonic approximation to first order (Grüneisen's relation), by finite displacements in r²SCAN", "program": "The DFT code for the forces and stresses, with our own scripts for the phonons and their sums", "known_error": "In our test of r²SCAN on 31 insulators without moments, mostly simple and all bonded in three dimensions, the mean coefficient near 300 K was typically 9% from the measured one, and nine in ten were within 20%."}, "notes": ["The phonons are frozen waves at one special wavevector, in a supercell of 76 atoms, with the crystal pulled and pushed by up to 0.8%.", "The modes and the stiffness are kept as at 0 K, so above 300 K a real crystal's coefficient usually rises further than these do.", "The full quasi-harmonic approximation, which lets the crystal soften as it swells and here, as a simplification, takes each frequency as a straight line in the strain, tends to overshoot in insulators.", "In our test, a finer set of wavevectors typically moved the Grüneisen parameter of a group of modes by under 0.1, but by up to 0.4, and its mean frequency by up to 6%.", "The listed modes are at the volume of 0 K, and their Grüneisen parameters are for pressure from all sides. A single mode's is less sure than a group's, above all at a low frequency.", "Left out are defects, melting and other changes of phase, and any anharmonicity beyond the modes' shift with strain.", "A mean coefficient is over the directions, and at one temperature unless a range is named. The bulk moduli are Reuss's bound. Those at 0 and 300 K are the static lattice's at those temperatures' volumes, so they have only the softening that comes from swelling. The modes are grouped by frequency, and their Grüneisen parameters are weighted by heat capacity. Those, the thermal pressures and any compliances are at the volume of 0 K with zero-point motion, and the mean coefficient is the thermal pressure over three times the modulus there.", "The vibrations are calculated without spin–orbit coupling, which can shift them with such heavy atoms.", "The remaining notes are on the crystal's structure and ground state.", "With spin–orbit coupling a gap in r²SCAN is usually too narrow, so it needn't be nearer the real one than the gap without."], "caution": "The crystal's structure or ground state is in some doubt; see the notes after the results.", "values": {"mean_linear_expansion_at_300_K_1e-6_per_K": 6.2, "mean_linear_expansion_by_temperature_1e-6_per_K": {"100 K": 3.7, "200 K": 5.4, "300 K": 6.2, "400 K": 6.7, "500 K": 7.1, "700 K": 7.4, "1000 K": 7.6, "1300 K": 7.7}, "mean_linear_expansion_from_300_to_1000_K_1e-6_per_K": 7.2, "fully_quasi_harmonic_expansion_at_300_K_1e-6_per_K": 6.4, "mean_gruneisen_parameter_at_300_K": 0.57, "mean_frequency_by_third_of_the_modes_cm-1": {"lowest": 111, "middle": 319, "highest": 762}, "gruneisen_parameter_by_third_of_the_modes": {"lowest": 0.7, "middle": 0.6, "highest": 0.3}, "part_of_mean_expansion_by_third_of_the_modes_1e-6_per_K": {"lowest": 3.3, "middle": 2.4, "highest": 0.5}, "thermal_pressure_at_300_K_MPa_per_K": 1.2, "zero_point_swelling_percent_of_volume": 0.54, "volume_at_300_K_Å3_per_atom": 14.56, "density_at_300_K_g_per_cm3": 6.68, "static_bulk_modulus_GPa": 66, "bulk_modulus_at_0_K_GPa": 63, "bulk_modulus_at_300_K_GPa": 62, "heat_capacity_at_constant_pressure_at_300_K_J_per_K_mol_atoms": 18.2, "specific_heat_at_300_K_J_per_g_K": 0.31, "calculated_wavevectors": [{"at": "N", "modes_as_cm-1_and_gruneisen_parameter": [[48, 1.6], [48, 1.6], [55, 0.7], [55, 0.7], [60, 0.9], [60, 0.9], [64, 1.1], [64, 1.1], [67, 1.2], [67, 1.2], [77, 0.1], [77, 0.1], [83, 0.7], [83, 0.7], [98, 0.6], [98, 0.6], [101, 0.9], [101, 0.9], [112, 0.2], [112, 0.2], [115, 0.6], [115, 0.6], [124, 0.1], [124, 0.1], [131, 0.5], [131, 0.5], [144, 0.7], [144, 0.7], [149, 0.2], [149, 0.2], [158, 0.5], [158, 0.5], [163, 0.5], [163, 0.5], [178, 1.1], [178, 1.1], [179, 0.5], [179, 0.5], [205, 0.95], [205, 0.95], [210, 1.22], [210, 1.22], [213, 0.63], [213, 0.63], [234, 1.01], [234, 1.01], [245, 0.91], [245, 0.91], [255, 0.96], [255, 0.96], [266, 1.01], [266, 1.01], [270, 0.8], [270, 0.8], [300, -0.02], [300, -0.02], [310, 0.33], [310, 0.33], [313, 0.41], [313, 0.41], [321, 0.36], [321, 0.36], [343, 0.09], [343, 0.09], [361, -0.02], [361, -0.02], [407, 0.41], [407, 0.41], [421, 0.57], [421, 0.57], [431, 0.54], [431, 0.54], [479, 0.33], [479, 0.33], [481, 0.34], [481, 0.34], [488, 0.42], [488, 0.42], [507, 0.04], [507, 0.04], [510, 0.05], [510, 0.05], [522, 0.1], [522, 0.1], [530, 0.21], [530, 0.21], [534, 0.19], [534, 0.19], [543, 0.23], [543, 0.23], [872, 0.46], [872, 0.46], [874, 0.45], [874, 0.45], [876, 0.4], [876, 0.4], [883, 0.45], [883, 0.45], [885, 0.47], [885, 0.47], [888, 0.41], [888, 0.41], [890, 0.36], [890, 0.36], [894, 0.44], [894, 0.44], [913, 0.44], [913, 0.44], [934, 0.44], [934, 0.44], [962, 0.41], [962, 0.41], [980, 0.35], [980, 0.35]]}]}, "measured": ["The measured heat capacity is 18.67 J/(K·mol of atoms), at 298 K (Shen et al., Chinese Physics Letters, 2012).", "The measured mean linear thermal expansion is 7.07 × 10⁻⁶/K, a mean over that range, from 300 to 1,173 K, on a single crystal (Shen et al., Chinese Physics Letters, 2012).", "Measured: Grüneisen parameter 1.88 (298 K).", "Measured: density 6.8 g/cm³ (single crystal).", "Measured: density 6.6 g/cm³ (eulytite, 298 K, specific gravity).", "Measured: heat capacity 354.7 J/(mol K), or 18.67 J/(K·mol of atoms) (single crystal, 298 K).", "Measured: heat capacity 354.7 J/(mol K) (single crystal, 298 K).", "Measured: linear thermal expansion coefficient 7.09 10⁻⁶/K (ceramic, tape sintered at 900 C).", "Measured: volume 14.32 Å³/atom (diffraction).", "Measured: volume 14.38 Å³/atom (diffraction).", "Measured: volume 14.28 Å³/atom (diffraction)."], "structure": {"cell": {"a": 10.312}, "sites": [["Bi", "16c", 0.0839, 0.0839, 0.0839], ["Si", "12a", 0.375, 0, 0.25], ["O", "48e", 0.0379, 0.1178, 0.6904]], "relaxed_in": "r²SCAN", "starting_structure": "a measured one from the Crystallography Open Database"}, "ground_state": {"method": "r²SCAN", "program": "dft", "energy_above_hull_meV_per_atom": 0, "magnetic_order": "none"}, "notes_on_the_results": {"notes": ["The wavevectors were chosen by the learned potentials PET-OMAD and PET-MAD, which give 6.0 and 6.3 × 10⁻⁶/K for the mean coefficient, on structures that the potentials relaxed and DFT didn't. In our tests on smaller cells such a set typically missed a denser one's mean coefficient by 1%, and one time in ten by 4%.", "Modes with a negative Grüneisen parameter cancel under 1% of what the rest adds to the mean coefficient.", "In DFT the crystal has no imaginary mode at the wavevectors that were calculated for these numbers, near the volume that zero-point motion gives it. It is stable throughout the zone in the learned potentials PET-OMAD, PET-MAD and PET-OMat, on structures that the potentials relaxed and DFT didn't.", "A separate calculation of its harmonic spectrum, by frozen waves, found no imaginary mode at its own wavevectors.", "The remaining notes are on the crystal's structure and ground state.", "The ground state's band edges weren't searched for again with spin–orbit coupling, so its gap with that may be too wide.", "Without spin–orbit coupling, a wide gap in r²SCAN of an oxide of Bi is typically within about 10% of the measured edge of absorption."]}, "run_times": {"this_property": ["The learned potential PET-OMAD, relaxation, and quasi-harmonic phonons in supercells (38-atom unit cell): 2.0 min on 16 vCPUs (AMD EPYC).", "The learned potential PET-MAD, relaxation, and quasi-harmonic phonons in supercells (38-atom unit cell): 3.9 min on 16 vCPUs (AMD EPYC).", "The learned potential PET-OMat, relaxation, and quasi-harmonic phonons in supercells (38-atom unit cell): 3.0 min on 16 vCPUs (AMD EPYC).", "r²SCAN single point, 14 runs (38 atoms, 4×4×4 k-mesh): 30 to 54 s each on 4 vCPUs (AMD EPYC), summing to 8.5 min.", "r²SCAN single point, 58 runs (76 atoms, 12 k-points): 42 to 71 s each on 16 vCPUs (AMD EPYC), summing to 51 min.", "Together these used 17 vCPU-hours."]}}